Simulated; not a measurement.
{"formula": "Ti5P3", "space_group": "Pnma", "property": "electric field gradients and quadrupole couplings", "method": {"name": "r²SCAN", "program": "dft", "known_error": "In our tests on 74 crystals, 83 quadrupole couplings of various elements lay typically 10% from the measured ones, and within 25% four times in five, though small ones can be far off."}, "notes": ["The gradients are for atoms at rest. Vzz is the tensor's principal value of largest size. A coupling is the size of eQVzz/h, for the isotope's tabulated quadrupole moment Q (Stone, IAEA, INDC(NDS)-0833, 2021). A site's number counts its element's sites in the structure's order."], "caution": "Some of these results are doubtful; see the notes after them.", "values": {"sites": {"Ti1": {"Vzz_1e21_V_per_m2": -3.65, "asymmetry": 0.38, "Vzz_axis": "at 26° to its shortest bond (to P)", "isotope": "49Ti", "quadrupole_coupling_size_MHz": 21.8, "highest_NQR_line_MHz": 4.6}, "Ti2": {"Vzz_1e21_V_per_m2": -5.23, "asymmetry": 0.13, "Vzz_axis": "at 17° to its shortest bond (to P)", "isotope": "49Ti", "quadrupole_coupling_size_MHz": 31.2, "highest_NQR_line_MHz": 6.68}, "Ti3": {"Vzz_1e21_V_per_m2": -2.76, "asymmetry": 0.78, "Vzz_axis": "at 30° to its shortest bond (to P)", "isotope": "49Ti", "quadrupole_coupling_size_MHz": 16.5, "highest_NQR_line_MHz": 3.3}, "Ti4": {"Vzz_1e21_V_per_m2": 4.36, "asymmetry": 0.75, "Vzz_axis": "towards a neighbouring P", "isotope": "49Ti", "quadrupole_coupling_size_MHz": 26.1, "highest_NQR_line_MHz": 5.25}, "P1": {"Vzz_1e21_V_per_m2": 2.31, "asymmetry": 0.63}, "P2": {"Vzz_1e21_V_per_m2": -1.09, "asymmetry": 0.73}}}, "structure": {"cell": {"a": 9.77, "b": 7.402, "c": 6.489}, "sites": [["Ti", "4c", -0.0001, 0.25, 0.0301], ["Ti", "4c", 0.2074, 0.25, 0.645], ["Ti", "4c", 0.2764, 0.25, 0.1567], ["Ti", "8d", 0.0729, 0.5451, 0.3059], ["P", "4c", 0.0137, 0.25, 0.4229], ["P", "8d", 0.1738, 0.0091, 0.9287]], "relaxed_in": "r²SCAN", "starting_structure": "a calculated one from the Materials Project"}, "ground_state": {"method": "r²SCAN", "program": "dft", "energy_above_hull_meV_per_atom": 22, "magnetic_order": "none"}, "notes_on_the_results": {"notes": ["At P1 and P2, a coarser mesh of k-points may change the gradient by up to a quarter, or by 0.04 × 10²¹ V/m² where it is small.", "The remaining notes are on the crystal's structure and ground state.", "Learned potentials relaxed some other structures of this formula and put them higher, and DFT didn't calculate them, so one may still be lower."]}, "run_times": {"this_property": ["r²SCAN single point with electric field gradients, 2 runs (32 atoms): 18 s (120 k-points) and 29 s (240 k-points) on 16 vCPUs (AMD EPYC)."]}}